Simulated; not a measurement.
{"subject": "A step of wet etching: the Si–C bond of SiF₃–CH(SiH₃)₂, attacked in water by OH⁻, with 3 further water molecules", "context": "The cluster is a free molecule that stands for one site of SiC or SiCO, with no lattice to hold it. The etchant is met in TMAH, KOH and ammonia baths. Clusters and etchants are crossed systematically, so this needn't be a workable etch, and one step's rate isn't a film's etch rate.", "cluster_smiles": "F[Si:1](F)(F)[CH:2]([SiH3])[SiH3]", "etchant_smiles": "[OH-:3]", "numbered_atoms": "1 is the centre, 2 leaves it, and 3 or an atom like it attacks. Protons on N, O, S and halogens are free to move, so the names are of the starting forms.", "total_charge": -1, "method": {"search": "A learned potential (OrbMol-v2), with a correction for the solvent that we fitted to DFT, searched at random for the complexes, intermediates and saddles, with protons passing directly or by way of the other molecules. It kept only paths on which the named etchant breaks the named bond, though a water may bind the centre too, and which leave the cluster's other bonds whole. So an attack by another of the molecules, on another bond or on a capping group may be faster. Most of that search ran on a quicker network that we taught to copy the potential, which then refined the lowest. All structures are closed shells, so no path by way of radicals, or of the solid's own electrons and holes, was searched.", "structures_and_vibrations": "B3LYP-D4 in PySCF, in a C-PCM continuum of water with SMD's radii (but at least 2 Å for metals), then converged the lowest candidates, followed each saddle downhill to both its ends by relaxations in short steps, and gave the vibrations, by differences of its forces. Its basis is def2-SVP on H to F, and def2-TZVP on heavier atoms without the main groups' f functions, with diffuse functions on N, chalcogens and halogens. Every structure, vibration and energy here is from DFT or beyond. ", "energies": "Final energies are single points by PySCF, in the def2-TZVPD basis with density fitting, in SMD's continuum of water at 25 °C, with SMD18's radii for Br and I and at least 2 Å for each metal. Elements past Kr have def2's scalar-relativistic core potentials, and there is no other relativity, no spin–orbit coupling and no counterpoise correction. The second continuum is C-PCM, with 1.2 times the van der Waals radii (1.32 Å for H, and at least 2.4 Å for metals) and no surface tensions. The values in a vacuum are on the same structures. There most ions with two or more negative charges don't bind their last electrons, which only the basis holds in. CCSD(T) is a composite estimate of its basis limit in a vacuum, with ωB97M-V's solvation energy added: Hartree–Fock in quadruple zeta, MP2's correlation extrapolated from triple and quadruple zeta (both by PySCF), and Psi4's DLPNO-CCSD(T) less its local MP2 in triple zeta, with its normal cut-offs, but for a tight one on pairs and looser ones on triples. The bases are jun-cc-pV(n+d)Z for H, B to F and Al to Cl, cc-pwCVnZ for the d block, and aug-cc-pwCVnZ less its highest diffuse shell for the heavier p block, with core potentials from Cu on. The d block's outer cores and the heavier p block's d shells are correlated, and other cores are frozen. On 14 small reactions of ours, the local approximation was 0.014 eV (0.6% of their mean size) from canonical CCSD(T) on average, and at most 0.04 eV (3%), and bound every complex a little too weakly.", "charges_and_bond_orders": "Charges, Wiberg's bond orders (both in intrinsic atomic orbitals) and frontier levels are ωB97M-V's in SMD. Atoms are numbered by their lines in that point's own structure, and angles are in degrees.", "free_energies": "A free energy adds to each method's energy the zero-point and thermal terms of a rigid rotor and harmonic oscillator, with Grimme's free-rotor entropy for soft modes, at 1 mol/L. Each state is the lowest arrangement that was found for it, with no symmetry number or entropy of conformers, so values are for one bond. Changes of conformer and of hydrogen bonds, the moves of protons away from an intermediate's centre or within the reactants' and products' complexes, and a metal's uptake of water are all taken to be fast.", "barriers_and_rates": "The barrier is the largest rise in free energy along the path, from the separate reactants, their complex, or any intermediate that is reached before that rise's top. B3LYP-D4, with estimated thermal terms, judges which minima off the path are so reached. But where such a minimum seemed deep enough to raise the barrier, and its way in lay within about 30 kJ/mol of that top, ωB97M-V at 25 °C settles it for all methods. Every method's barrier is along the path that is lowest by ωB97M-V, which needn't be its own lowest. Rates are Eyring's, with no tunnelling or recrossing. The continuum is that of pure water at 25 °C at every temperature, which is a rough stand-in for a hot or concentrated bath, and its own entropy is counted in the energy. Bringing molecules together costs a gas's entropy here, so a barrier from the separate reactants probably grows too fast with temperature, by roughly 15 kJ/mol in 100 K, and these rates give no reliable activation energy."}, "known_errors": "These calculations missed their check against measurements, in every method. On 31 measured rates of molecules in water, ωB97M-V's barriers are 13 kJ/mol (17%) off on average, which is over a hundredfold in rate. It orders 49 of 53 clearly different pairs of molecules' rates rightly, but its differences are about as far off as the measured ones are large. Against 19 etch rates of Si, Ge and their compounds, each taken as one site's barrier, it's 27 kJ/mol (30%) off, and orders only 16 of 21 clear pairs rightly, so it doesn't predict selectivities. Its 22 activation energies are 30 kJ/mol (51%) too low on average. No molecule tested an oxidation, fluoride's attack on Si, or any bond of Si or Ge but Si–O, and nothing tested HfO₂, ZrO₂, a low-k film or any III–V compound but AlN. Water's own path also runs in such a bath, so a barrier above water's doesn't mean that this etchant slows the step. In our own tests, three new searches in place of the one, with an earlier and less thorough way of following them up, moved 102 barriers by 4 kJ/mol (6%) on average, 13 of them by over 10, and by at most 26. Converging and vibrating the structures again in a triple-zeta basis on every atom moved 21 smaller cases' barriers by 1.2 kJ/mol (1.4%) on average, and by at most 4. The forces leave out the grid's response. Adding it, on a finer grid, moved 34 structures' free energies by 0.3 kJ/mol on average (0.4% of a typical barrier), and by at most 3.", "separate_reactants": {"about": "The zero of every level is the cluster alone at 1 mol/L, and the etchant together with its waters at 1 mol/L, each in the continuum.", "cluster": {"centre": "Si2", "centre's_charge": 2.03, "centre's_neighbours": [{"atoms": "Si2–C5", "group": "CH(Si)(Si), which leaves", "length_ang": 1.813, "bond_order": 0.82, "charge": -1.34}, {"atoms": "Si2–F1", "group": "F", "length_ang": 1.596, "bond_order": 0.66, "charge": -0.57, "hydrogen_bonds_accepted": 0, "angle_from_the_leaving_atom": 113}, {"atoms": "Si2–F3", "group": "F", "length_ang": 1.597, "bond_order": 0.66, "charge": -0.57, "hydrogen_bonds_accepted": 0, "angle_from_the_leaving_atom": 114}, {"atoms": "Si2–F4", "group": "F", "length_ang": 1.598, "bond_order": 0.65, "charge": -0.57, "hydrogen_bonds_accepted": 0, "angle_from_the_leaving_atom": 113}], "highest_filled_eV": -11.212, "lowest_empty_eV": 0.813}, "etchant_with_its_waters": {"molecules": "OH⁻ + 3 H₂O", "highest_filled_eV": -9.85}}, "mechanism": "associative: the centre takes a new group, and the bond breaks afterwards", "lowest_path_found": [{"point": "the reactants' complex", "molecules": "Si₃CH₇F₃ + OH⁻ + 3 H₂O", "free_energy_at_25_C_kJ_per_mol": {"ωB97M-V": 31.7, "PBE0-D3(BJ)": 33.7, "r²SCAN-D4": 30.2, "LC-ωPBE-D3(BJ)": 34.5, "CCSD(T)": 35.5, "ωB97M-V in C-PCM": 37.4}, "energy_without_thermal_terms_by_ωB97M-V_kJ_per_mol": -28.4, "centre": "Si2", "centre's_charge": 2.02, "centre's_neighbours": [{"atoms": "Si2–C5", "group": "CH(Si)(Si), which leaves", "length_ang": 1.807, "bond_order": 0.83, "charge": -1.33}, {"atoms": "Si2–F1", "group": "F", "length_ang": 1.6, "bond_order": 0.65, "charge": -0.56, "hydrogen_bonds_accepted": 0, "angle_from_the_leaving_atom": 114}, {"atoms": "Si2–F3", "group": "F", "length_ang": 1.598, "bond_order": 0.66, "charge": -0.57, "hydrogen_bonds_accepted": 0, "angle_from_the_leaving_atom": 113}, {"atoms": "Si2–F4", "group": "F", "length_ang": 1.598, "bond_order": 0.66, "charge": -0.56, "hydrogen_bonds_accepted": 0, "angle_from_the_leaving_atom": 113}]}, {"point": "held point 1", "what": "No lower saddle was found for this part, in which Si2–O11 forms. In its place this is the structure relaxed with Si2–O11 held apart, from which DFT falls to the bonded side when it's let go.", "force_left_on_that_bond_eV_per_ang": 0.01, "free_energy_at_25_C_kJ_per_mol": {"ωB97M-V": 37.2, "PBE0-D3(BJ)": 40.4, "r²SCAN-D4": 34.4, "LC-ωPBE-D3(BJ)": 42.0, "CCSD(T)": 43.3, "ωB97M-V in C-PCM": 40.8}, "energy_without_thermal_terms_by_ωB97M-V_kJ_per_mol": -26.7, "centre": "Si2", "centre's_charge": 2.01, "centre's_neighbours": [{"atoms": "Si2–C5", "group": "CH(Si)(Si), which leaves", "length_ang": 1.813, "bond_order": 0.82, "charge": -1.32}, {"atoms": "Si2–F1", "group": "F", "length_ang": 1.603, "bond_order": 0.64, "charge": -0.58, "hydrogen_bonds_accepted": 0, "angle_from_the_leaving_atom": 111}, {"atoms": "Si2–F3", "group": "F", "length_ang": 1.596, "bond_order": 0.66, "charge": -0.57, "hydrogen_bonds_accepted": 0, "angle_from_the_leaving_atom": 115}, {"atoms": "Si2–F4", "group": "F", "length_ang": 1.596, "bond_order": 0.66, "charge": -0.57, "hydrogen_bonds_accepted": 0, "angle_from_the_leaving_atom": 115}, {"atoms": "Si2–O11", "group": "OH", "length_ang": 3.37, "bond_order": 0.04, "charge": -1.0, "hydrogen_bonds_accepted": 2, "angle_from_the_leaving_atom": 76}]}, {"point": "intermediate 1", "what": "an adduct", "molecules": "Si₃CH₈OF₃⁻ + 3 H₂O", "free_energy_at_25_C_kJ_per_mol": {"ωB97M-V": -65.4, "PBE0-D3(BJ)": -54.8, "r²SCAN-D4": -59.0, "LC-ωPBE-D3(BJ)": -61.3, "CCSD(T)": -58.6, "ωB97M-V in C-PCM": -68.1}, "energy_without_thermal_terms_by_ωB97M-V_kJ_per_mol": -142.4, "centre": "Si2", "centre's_charge": 1.91, "centre's_neighbours": [{"atoms": "Si2–C5", "group": "CH(Si)(Si), which leaves", "length_ang": 1.876, "bond_order": 0.71, "charge": -1.3}, {"atoms": "Si2–F1", "group": "F", "length_ang": 1.732, "bond_order": 0.47, "charge": -0.65, "hydrogen_bonds_accepted": 0, "angle_from_the_leaving_atom": 93}, {"atoms": "Si2–F3", "group": "F", "length_ang": 1.731, "bond_order": 0.47, "charge": -0.63, "hydrogen_bonds_accepted": 1, "angle_from_the_leaving_atom": 93}, {"atoms": "Si2–F4", "group": "F", "length_ang": 1.652, "bond_order": 0.59, "charge": -0.6, "hydrogen_bonds_accepted": 0, "angle_from_the_leaving_atom": 119}, {"atoms": "Si2–O11", "group": "OH", "length_ang": 1.684, "bond_order": 0.69, "charge": -0.88, "hydrogen_bonds_accepted": 1, "angle_from_the_leaving_atom": 122}]}, {"point": "saddle 1", "what": "Between the two ends of its descents, Si2–C5 breaks.", "unstable_mode_per_cm": "163i", "that_mode_mostly_changes": ["Si2–C5"], "free_energy_at_25_C_kJ_per_mol": {"ωB97M-V": 60.4, "PBE0-D3(BJ)": 66.5, "r²SCAN-D4": 53.9, "LC-ωPBE-D3(BJ)": 76.5, "CCSD(T)": 66.4, "ωB97M-V in C-PCM": 51.3}, "energy_without_thermal_terms_by_ωB97M-V_kJ_per_mol": -8.4, "centre": "Si2", "centre's_charge": 2.08, "centre's_neighbours": [{"atoms": "Si2–C5", "group": "CH(Si)(Si), which leaves", "length_ang": 3.015, "bond_order": 0.08, "charge": -1.38}, {"atoms": "Si2–F1", "group": "F", "length_ang": 1.595, "bond_order": 0.64, "charge": -0.57, "hydrogen_bonds_accepted": 0, "angle_from_the_leaving_atom": 78}, {"atoms": "Si2–F3", "group": "F", "length_ang": 1.616, "bond_order": 0.61, "charge": -0.6, "hydrogen_bonds_accepted": 0, "angle_from_the_leaving_atom": 174}, {"atoms": "Si2–F4", "group": "F", "length_ang": 1.597, "bond_order": 0.64, "charge": -0.57, "hydrogen_bonds_accepted": 0, "angle_from_the_leaving_atom": 75}, {"atoms": "Si2–O11", "group": "OH", "length_ang": 1.586, "bond_order": 0.87, "charge": -0.93, "hydrogen_bonds_accepted": 0, "angle_from_the_leaving_atom": 84}]}, {"point": "intermediate 2", "what": "an intermediate with the bond broken and a new group on the centre", "molecules": "SiHOF₃ + Si₂CH₇⁻ + 3 H₂O", "free_energy_at_25_C_kJ_per_mol": {"ωB97M-V": 45.2, "PBE0-D3(BJ)": 39.3, "r²SCAN-D4": 26.8, "LC-ωPBE-D3(BJ)": 57.3, "CCSD(T)": 47.5, "ωB97M-V in C-PCM": 38.8}, "energy_without_thermal_terms_by_ωB97M-V_kJ_per_mol": -9.2, "centre": "Si2", "centre's_charge": 2.11, "centre's_neighbours": [{"atoms": "Si2–C5", "group": "CH(Si)(Si), which leaves", "length_ang": 3.987, "bond_order": 0, "charge": -1.33}, {"atoms": "Si2–F1", "group": "F", "length_ang": 1.597, "bond_order": 0.63, "charge": -0.57, "hydrogen_bonds_accepted": 0, "angle_from_the_leaving_atom": 71}, {"atoms": "Si2–F3", "group": "F", "length_ang": 1.593, "bond_order": 0.65, "charge": -0.57, "hydrogen_bonds_accepted": 0, "angle_from_the_leaving_atom": 169}, {"atoms": "Si2–F4", "group": "F", "length_ang": 1.592, "bond_order": 0.65, "charge": -0.57, "hydrogen_bonds_accepted": 0, "angle_from_the_leaving_atom": 67}, {"atoms": "Si2–O10", "group": "OH", "length_ang": 1.571, "bond_order": 0.92, "charge": -0.96, "hydrogen_bonds_accepted": 0, "angle_from_the_leaving_atom": 79}]}, {"point": "saddle 2", "what": "Between the two ends of its descents, H19 moves from O8 to O11, H21 moves from O9 to C5, H23 moves from O10 to O9 and H25 moves from O11 to O10.", "unstable_mode_per_cm": "403i", "that_mode_mostly_changes": ["C5–H21", "O9–H21"], "free_energy_at_25_C_kJ_per_mol": {"ωB97M-V": 44.0, "PBE0-D3(BJ)": 38.5, "r²SCAN-D4": 25.2, "LC-ωPBE-D3(BJ)": 55.4, "CCSD(T)": 47.2, "ωB97M-V in C-PCM": 36.9}, "energy_without_thermal_terms_by_ωB97M-V_kJ_per_mol": -9.0, "note": "By ωB97M-V, with the thermal terms, it lies under a neighbouring minimum, and so is no barrier from that side.", "centre": "Si2", "centre's_charge": 2.11, "centre's_neighbours": [{"atoms": "Si2–C5", "group": "CH(Si)(Si), which leaves", "length_ang": 3.78, "bond_order": 0, "charge": -1.31}, {"atoms": "Si2–F1", "group": "F", "length_ang": 1.59, "bond_order": 0.65, "charge": -0.57, "hydrogen_bonds_accepted": 0, "angle_from_the_leaving_atom": 70}, {"atoms": "Si2–F3", "group": "F", "length_ang": 1.592, "bond_order": 0.65, "charge": -0.57, "hydrogen_bonds_accepted": 0, "angle_from_the_leaving_atom": 69}, {"atoms": "Si2–F4", "group": "F", "length_ang": 1.593, "bond_order": 0.65, "charge": -0.57, "hydrogen_bonds_accepted": 0, "angle_from_the_leaving_atom": 170}, {"atoms": "Si2–O8", "group": "OH", "length_ang": 1.575, "bond_order": 0.89, "charge": -0.95, "hydrogen_bonds_accepted": 0, "angle_from_the_leaving_atom": 79}], "other_changing_bonds": [{"atoms": "C5–H21", "length_ang": 1.584, "bond_order": 0.3}, {"atoms": "O8–H19", "length_ang": 1.039, "bond_order": 0.62}, {"atoms": "O9–H21", "length_ang": 1.119, "bond_order": 0.54}, {"atoms": "O11–H19", "length_ang": 1.484, "bond_order": 0.21}], "other_imaginary_modes_counted_as_real_per_cm": ["32i", "20i"]}, {"point": "the products' complex", "molecules": "SiH₂O₂F₃⁻ + Si₂CH₈ + 2 H₂O", "free_energy_at_25_C_kJ_per_mol": {"ωB97M-V": -146.5, "PBE0-D3(BJ)": -129.9, "r²SCAN-D4": -142.8, "LC-ωPBE-D3(BJ)": -137.5, "CCSD(T)": -142.7, "ωB97M-V in C-PCM": -148.2}, "energy_without_thermal_terms_by_ωB97M-V_kJ_per_mol": -223.4, "centre": "Si2", "centre's_charge": 2.0, "centre's_neighbours": [{"atoms": "Si2–C5", "group": "CH₂(Si)(Si), which leaves", "length_ang": 4.055, "bond_order": 0, "charge": -1.08}, {"atoms": "Si2–F1", "group": "F", "length_ang": 1.643, "bond_order": 0.59, "charge": -0.61, "hydrogen_bonds_accepted": 0}, {"atoms": "Si2–F3", "group": "F", "length_ang": 1.69, "bond_order": 0.51, "charge": -0.66, "hydrogen_bonds_accepted": 0}, {"atoms": "Si2–F4", "group": "F", "length_ang": 1.716, "bond_order": 0.5, "charge": -0.66, "hydrogen_bonds_accepted": 0}, {"atoms": "Si2–O8", "group": "OH", "length_ang": 1.676, "bond_order": 0.69, "charge": -0.89, "hydrogen_bonds_accepted": 1}, {"atoms": "Si2–O11", "group": "OH", "length_ang": 1.678, "bond_order": 0.68, "charge": -0.89, "hydrogen_bonds_accepted": 1}]}], "barrier": {"at_25_C_kJ_per_mol": {"ωB97M-V": 125.8, "PBE0-D3(BJ)": 121.3, "r²SCAN-D4": 112.9, "LC-ωPBE-D3(BJ)": 137.9, "CCSD(T)": 125.0, "ωB97M-V in C-PCM": 119.4}, "range_over_the_methods_kJ_per_mol": 25.0, "that_range_as_percent_of_ωB97M-V's_barrier": 20, "by_ωB97M-V_it_runs": "from intermediate 1 to saddle 1", "its_parts_by_ωB97M-V_kJ_per_mol": {"energy_in_a_vacuum": 109.6, "the_continuum": 24.4, "zero_point_energy": -9.2, "thermal_enthalpy": -1.4, "minus_T_times_entropy": 2.3}, "the_same_rise_by_the_structures'_B3LYP-D4_kJ_per_mol": 136.1}, "rates": [{"celsius": 25, "barrier_by_ωB97M-V_kJ_per_mol": 125.8, "log10_of_the_rate_per_second_with_1_mol_per_L_of_etchant": {"ωB97M-V": -9.2, "PBE0-D3(BJ)": -8.5, "r²SCAN-D4": -7.0, "LC-ωPBE-D3(BJ)": -11.4, "CCSD(T)": -9.1, "ωB97M-V in C-PCM": -8.1}, "log10_of_the_dilute_rate_constant_from_the_separate_reactants_by_ωB97M-V_L_per_mol_s": 2.2}, {"celsius": 80, "barrier_by_ωB97M-V_kJ_per_mol": 126.2, "log10_of_the_rate_per_second_with_1_mol_per_L_of_etchant": {"ωB97M-V": -5.8, "PBE0-D3(BJ)": -5.1, "r²SCAN-D4": -3.9, "LC-ωPBE-D3(BJ)": -7.6, "CCSD(T)": -5.7, "ωB97M-V in C-PCM": -4.8}}], "net_reaction": {"about": "That bond's reaction with the neutral reagent, between separate molecules in the continuum with no explicit water, each at 1 mol/L but for water, which is pure. Against eight measured equilibria, ωB97M-V's net reactions are 28 kJ/mol (109%) too favourable for the four in which HF replaces a borate's OH, and 6 (47%) off on average for the rest.", "smiles": "F[Si](F)(F)C([SiH3])[SiH3] + O >> O[Si](F)(F)F + [SiH3]C[SiH3]", "free_energy_at_25_C_kJ_per_mol": {"ωB97M-V": -83.0, "PBE0-D3(BJ)": -77.7, "r²SCAN-D4": -87.9, "LC-ωPBE-D3(BJ)": -75.1, "CCSD(T)": -85.4, "ωB97M-V in C-PCM": -87.7}, "energy_without_thermal_terms_by_ωB97M-V_kJ_per_mol": -66.2}, "other_saddles_or_held_points": {"about": "These are the structures' own B3LYP-D4 energies, with no thermal terms, above the reactants' complex. None is on the paths above.", "list": [{"between": ["intermediate 1", "an adduct"], "is_a_saddle": true, "energy_kJ_per_mol": -59.8, "changing_bonds_ang": ["Si–O 2.92"]}, {"between": ["the products' complex", "an adduct"], "is_a_saddle": true, "energy_kJ_per_mol": 42.1, "changing_bonds_ang": ["Si–C 2.73", "C–H 1.66", "O–H 1.07"]}, {"between": ["the products' complex", "intermediate 1"], "is_a_saddle": true, "energy_kJ_per_mol": 45.9, "changing_bonds_ang": ["Si–C 2.58", "Si–O 1.84", "C–H 1.67", "O–H 1.07"]}]}, "starts_in_the_search": 8055, "series": ["SiF₃ bound to a bridging C, in which what changes is the group that leaves", "SiF₃–CH(SiH₃)₂ with each etchant"], "structures_ang": {"the separate cluster": ["F -2.246 0.383 -1.869", "Si -1.217 0.992 -0.812", "F -0.746 2.385 -1.434", "F -2.096 1.377 0.466", "C 0.151 -0.126 -0.408", "Si 1.601 0.713 0.488", "Si -0.382 -1.702 0.511", "H 0.547 -0.469 -1.385", "H 2.512 -0.337 1.004", "H 1.081 1.512 1.625", "H 2.333 1.600 -0.446", "H 0.677 -2.722 0.339", "H -0.549 -1.396 1.952", "H -1.665 -2.212 -0.031"], "the reactants' complex": ["F 2.353 1.730 0.507", "Si 0.773 1.972 0.565", "F 0.560 3.096 1.681", "F 0.418 2.682 -0.822", "C -0.182 0.468 0.869", "Si -2.040 0.759 1.122", "Si 0.501 -0.649 2.241", "O -1.406 0.704 -2.533", "O 2.907 -0.873 -1.242", "O 0.438 -1.100 -2.086", "O -0.667 -2.842 -0.482", "H -0.096 -0.114 -0.069", "H -2.763 -0.462 0.698", "H -2.513 1.928 0.343", "H -2.301 1.011 2.561", "H 0.848 0.180 3.423", "H -0.546 -1.621 2.634", "H 1.709 -1.365 1.774", "H -0.672 0.025 -2.351", "H 2.989 -0.018 -0.796", "H -0.252 -2.159 -1.112", "H 0.536 -1.540 -2.944", "H -1.042 1.551 -2.240", "H -1.494 -2.437 -0.185", "H 1.942 -0.924 -1.556"], "held point 1": ["F 1.113 0.954 -3.317", "Si 1.198 0.845 -1.720", "F 2.596 0.124 -1.452", "F 1.367 2.356 -1.234", "C -0.244 -0.013 -1.035", "Si -0.406 -1.825 -1.568", "Si -1.882 0.917 -1.240", "O 1.331 -1.695 1.787", "O -0.569 1.631 2.236", "O -1.362 -1.053 2.215", "O 1.764 0.815 1.601", "H -0.062 -0.045 0.056", "H -0.693 -1.899 -3.022", "H -1.522 -2.445 -0.819", "H 0.851 -2.559 -1.286", "H -2.207 1.058 -2.680", "H -1.787 2.266 -0.631", "H -2.956 0.146 -0.572", "H 1.559 -0.686 1.698", "H -0.858 2.253 1.554", "H -0.464 -1.407 2.022", "H -1.217 -0.080 2.202", "H 1.647 -2.108 0.970", "H 0.396 1.350 1.970", "H 2.408 1.099 2.266"], "intermediate 1": ["F 0.271 -1.400 2.488", "Si 0.474 -1.496 0.771", "F 0.690 -1.774 -0.924", "F 1.748 -2.514 1.034", "C 0.799 0.345 0.620", "Si 2.602 0.767 0.886", "Si -0.321 1.383 1.705", "O -1.581 1.377 -2.277", "O -2.795 -0.748 -1.034", "O 0.719 -0.009 -3.061", "O -1.077 -2.134 0.614", "H 0.595 0.647 -0.421", "H 3.067 0.329 2.228", "H 3.462 0.117 -0.137", "H 2.818 2.237 0.794", "H 0.206 1.527 3.087", "H -0.429 2.754 1.133", "H -1.697 0.830 1.785", "H -1.422 2.069 -1.619", "H -3.097 -1.359 -1.722", "H -2.024 0.643 -1.781", "H 0.774 -0.656 -2.332", "H -0.058 0.542 -2.818", "H -2.176 -1.279 -0.476", "H -1.547 -2.199 1.458"], "saddle 1": ["F 2.030 2.176 -1.388", "Si 1.313 1.117 -2.340", "F 1.803 1.669 -3.778", "F 2.051 -0.299 -2.319", "C 0.719 -0.014 0.391", "Si 2.397 -0.527 0.808", "Si -0.083 1.420 1.130", "O -2.377 0.352 -1.220", "O -2.511 -2.043 0.030", "O -0.633 -2.027 2.002", "O -0.266 1.140 -2.484", "H 0.181 -0.612 -0.353", "H 3.561 0.162 0.149", "H 2.709 -0.354 2.266", "H 2.638 -1.976 0.512", "H 0.800 2.007 2.188", "H -1.394 1.154 1.818", "H -0.424 2.583 0.243", "H -2.422 -0.510 -0.728", "H -1.893 -2.075 0.806", "H -0.108 -1.291 1.544", "H -0.937 -1.638 2.836", "H -2.767 1.011 -0.627", "H -0.998 0.797 -1.881", "H -3.391 -2.225 0.393"], "intermediate 2": ["F 1.155 -0.644 2.523", "Si -0.105 0.195 3.032", "F 0.051 0.282 4.615", "F -1.368 -0.748 2.804", "C -0.625 -0.773 -0.801", "Si -2.357 -1.271 -0.611", "Si 0.446 -1.611 -1.995", "O -0.735 1.840 -1.564", "O 2.874 0.484 0.173", "O -0.242 1.617 2.378", "O 0.948 2.461 0.376", "H -0.113 -0.660 0.169", "H -2.663 -2.565 0.098", "H -3.179 -0.266 0.138", "H -3.020 -1.422 -1.945", "H 1.793 -0.949 -2.093", "H -0.119 -1.579 -3.379", "H 0.804 -3.058 -1.782", "H -0.711 0.777 -1.323", "H 2.642 -0.017 -0.629", "H 2.584 -0.089 0.902", "H 0.267 1.979 1.512", "H -0.350 1.908 -2.451", "H 0.333 2.290 -0.403", "H 1.688 1.818 0.255"], "saddle 2": ["F -0.456 2.367 -0.937", "Si 0.915 2.170 -1.718", "F 2.079 2.380 -0.652", "F 1.043 3.422 -2.695", "C 0.650 -0.356 1.081", "Si 0.758 -2.161 1.226", "Si 1.276 0.702 2.418", "O 1.037 0.818 -2.516", "O -1.992 0.206 0.999", "O -2.760 -0.324 -1.467", "O -0.423 -1.234 -2.379", "H 1.040 -0.042 0.099", "H 0.002 -2.680 2.408", "H 0.162 -2.841 0.026", "H 2.112 -2.807 1.349", "H 2.765 0.810 2.604", "H 0.771 0.238 3.749", "H 0.833 2.127 2.292", "H 0.443 -0.030 -2.427", "H -2.417 -0.383 1.640", "H -0.904 -0.045 1.053", "H -2.985 0.523 -1.883", "H -2.510 -0.097 -0.517", "H -0.121 -1.849 -1.690", "H -1.318 -0.913 -2.062"], "the products' complex": ["F -3.082 -2.179 2.118", "Si -1.995 -1.456 1.120", "F -2.373 -2.571 -0.092", "F -1.627 -0.344 2.375", "C 1.099 1.069 0.418", "Si 2.855 0.944 -0.208", "Si 0.202 2.679 0.104", "O -2.522 -0.216 0.124", "O -1.108 -0.182 -2.343", "O 0.780 -2.072 -1.395", "O -0.414 -2.018 1.107", "H 1.095 0.872 1.505", "H 2.897 1.082 -1.687", "H 3.708 2.016 0.374", "H 3.459 -0.366 0.152", "H 0.209 3.020 -1.342", "H -1.214 2.592 0.551", "H 0.847 3.798 0.841", "H -0.410 -0.831 -2.107", "H -2.449 0.663 0.525", "H -1.659 -0.142 -1.534", "H 0.627 -2.948 -1.780", "H 0.519 0.262 -0.056", "H 0.170 -1.552 1.724", "H 0.386 -2.121 -0.492"]}, "run_times": ["search by a learned potential (OrbMol-v2) plus a model of solvation (25 atoms): 707 s on 32 vCPUs (AMD EPYC).", "convergence of saddles, with the descents to their ends, by B3LYP-D4 in C-PCM water, in PySCF, 6 runs (25 atoms): 591 to 1,415 s each on 8 vCPUs (AMD EPYC, Intel Xeon).", "relaxation of the lowest candidates by B3LYP-D4 in C-PCM water, in PySCF, 5 runs (25 atoms): 39 to 685 s each on 8 vCPUs (AMD EPYC, Intel Xeon).", "vibrations by B3LYP-D4 in C-PCM water, in PySCF, 8 runs (14 to 25 atoms): 126 to 1,007 s each on 16 vCPUs (AMD EPYC, Intel Xeon).", "def2-TZVPD single points in PySCF, in four functionals in SMD water, and in ωB97M-V also in C-PCM and a vacuum, 14 runs (3 to 25 atoms): 18 to 1,031 s each on 4 vCPUs (AMD EPYC, Intel Xeon).", "search by a learned potential (OrbMol-v2) plus a model of solvation, 3 runs (11 to 14 atoms): 22 to 298 s each on 16 vCPUs (AMD EPYC).", "relaxation of the lowest candidates by B3LYP-D4 in C-PCM water, in PySCF, 5 runs (3 to 14 atoms): 16 to 108 s each on 4 vCPUs (AMD EPYC).", "vibrations by B3LYP-D4 in C-PCM water, in PySCF, 4 runs (3 to 11 atoms): 7 to 106 s each on 4 vCPUs (AMD EPYC).", "search by a learned potential (OrbMol-v2) plus a model of solvation, 2 runs (3 to 6 atoms): 10 to 93 s each on 4 vCPUs (AMD EPYC)."]}